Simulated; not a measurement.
{"formula": "Sr2Zn3InAl4", "space_group": "P-4m2", "property": "optical response and colour of a metal", "method": {"name": "r²SCAN", "program": "dft", "known_error": "In our tests on 21 metals, its reflectance near 633 nm missed the measured one by 4 percentage points in the median, but by 19 to 28 in copper, TiN and AuAl₂, and in an earlier test by 38 in VN."}, "notes": ["The spectrum is that of independent particles, without local fields or spin–orbit coupling. The free electrons' damping isn't calculated, but taken as 0.1 eV. The transitions between bands are smeared by 0.1 eV, and their lifetimes, which would smooth peaks and dips, are left out.", "A reflectance is a flat surface's at normal incidence, and the colour is that of its mirror reflection in daylight. They and ε are means over polarisations. The film is free-standing and has that mean ε, and the sunlight is AM1.5G. The sphere is far smaller than the wavelength, and a value for a range is a mean over photon energy. The dip is the lowest clear local minimum from 390 to 750 nm, and its place is only rough.", "The lowest plasmon is taken as the first energy at which ε₁ rises through zero with an ε₂ under 2, or under 5 if that zero is sharp. The strongest peak of energy loss can lie far higher. Over 8 eV ε₁ often grazes zero, so the plasmon can be many eV wide, and another zero could have counted. Its energy hasn't been tested against measurement."], "values": {"unscreened_plasma_energy_of_free_electrons_eV": 5.12, "least_unscreened_plasma_energy_over_polarisations_eV": 4.28, "polarisation_of_plasmon_and_onset": "across c", "lowest_plasmon_eV": 12.13, "interband_onset_eV": null, "reflectance_percent": {"450 nm": 58, "550 nm": 57, "633 nm": 57, "650 nm": 56}, "permittivity_at_633_nm": {"ε1": 1.7, "ε2": 27}, "dip_in_reflectance": {"wavelength_nm": 500, "reflectance_percent": 52}, "interband_ε2": {"0.5 eV": 32, "0.75 eV": 22, "1 eV": 14, "1.25 eV": 13, "1.5 eV": 20, "2 eV": 26, "3 eV": 19, "5 eV": 4.7}, "colour_CIELAB": {"L*": 80, "a*": 3, "b*": -1, "C*": 3}, "sunlight_absorbed_by_an_opaque_piece_percent": 41, "daylight_through_a_10_nm_film_percent": 20, "width_of_hyperbolic_range_eV": 0.0, "absorption_of_a_small_sphere_in_water_um2_per_um3": {"400 to 700 nm": 12, "700 to 1350 nm": 6.7}, "mean_interband_ε2_from_800_to_2500_nm": 19}, "structure": {"cell": {"a": 4.347, "c": 11.406}, "sites": [["Sr", "2g", 0, 0.5, 0.2571], ["Zn", "1a", 0, 0, 0], ["Zn", "2g", 0, 0.5, 0.6314], ["In", "1b", 0.5, 0.5, 0], ["Al", "1c", 0.5, 0.5, 0.5], ["Al", "1d", 0, 0, 0.5], ["Al", "2g", 0, 0.5, 0.8553]], "relaxed_in": "r²SCAN", "starting_structure": "a calculated one from the Alexandria database"}, "ground_state": {"method": "r²SCAN", "program": "dft", "energy_above_hull_meV_per_atom": 42, "magnetic_order": "none"}, "notes_on_the_results": {"notes": ["The free electrons' plasma energy is 5.12 eV (5.5 across c and 4.3 along c). The plasmon is given for light polarised across c, where the crystal conducts best. That polarisation's ε₁ first rises through zero at 1.26 eV, but with an ε₂ of 15 that is too damped to count as a plasmon. The lowest zero that is sharp, or has little loss, is the plasmon at 12.13 eV.", "Up to 8 eV, the mean ε₂ of the transitions between bands has a local peak of 27 at 2.0 eV. For light polarised across c, the ε₂ of the transitions between bands is already over 1 at 0.3 eV, the lowest energy that is looked at, so no onset is given. A clear window, in which it stays under 1 just above the plasmon, is looked for only where the plasmon lies under 5 eV.", "At 633 nm, depending on the polarisation, it reflects 60% across c and 52% along c, a contrast of 8 points.", "Between 0.5 and 5 eV, a small sphere of it in water absorbs with its most prominent peak at 1.20 eV, where its cross-section for each volume is 9.3 μm² per μm³ and ε is 0.17 + 12i for the polarisation that absorbs most. By 5 eV that cross-section has risen further, to 99. The sphere's plasmon needs ε₁ near −3.5 and a small ε₂.", "From 1.97 eV to 2.46 eV, ε₁ is negative for one polarisation and positive for another, and that is the widest of several such stretches. But to count as hyperbolic it has to be larger in size than ε₂ in both, and no such range is 0.05 eV wide. Within that stretch it comes nearest at 2.08 eV, where ε is −4.6 + 27i across c and 3.5 + 21i along c."]}, "run_times": {"this_property": ["r²SCAN single point with independent-particle optics (10 atoms, 294 k-points, 147-point k-mesh for the optics, 114 bands, k·p interpolation between the k-points): 72 s on 4 vCPUs (AMD EPYC)."]}}